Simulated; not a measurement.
{"formula": "KYbW2O8", "space_group": "C2/c", "property": "relaxed structure and ground state", "method": {"name": "optB86b-vdW", "program": "VASP 6.6.1", "in_general": "The crystal is relaxed with density functional theory in VASP, a plane-wave PAW code, using optB86b-vdW, a nonlocal van der Waals functional, with spin. DFT starts from a learned potential's guess (PET-MAD or PET-OMat) where that lies near the starting structure, and from the starting structure too where the guess goes far. A few collinear magnetic orders are tried wherever a moment survives, and the relaxation keeps the starting symmetry unless such an order lowers it. All this is at 0 K, for perfectly ordered crystals, without zero-point energy, spin–orbit coupling or a Hubbard U. VASP gives the energies, forces and stresses, and our own optimiser moves the atoms and the cell, with the stress corrected for the finite cutoff.", "caveats": ["The ground state's runs didn't search the filling of the open d or f shell, so a state of lower energy, perhaps with a gap, may have been missed."]}, "notes": ["Yb's 4f electrons are in the valence. Functionals often place such levels poorly, and we haven't tested optB86b-vdW on them."], "values": {"volume_Å3_per_atom": 13.03, "density_g_per_cm3": 7.52, "formation_energy_eV_per_atom": -2.579, "band_gap_eV": 0.0, "magnetic_order": "ferromagnetic", "net_spin_moment_μB_per_formula_unit": 1.0, "largest_atomic_spin_moment_μB": 0.83}, "structure": {"cell": {"a": 10.639, "b": 10.328, "c": 7.507, "beta": 130.7}, "sites": [["K", "4e", 0, 0.202, 0.25], ["Yb", "4e", 0, 0.7718, 0.25], ["W", "8f", 0.1977, 0.4997, 0.7349], ["O", "8f", 0.0233, 0.3907, 0.9705], ["O", "8f", 0.1239, 0.0832, 0.6868], ["O", "8f", 0.1921, 0.4246, 0.4465], ["O", "8f", 0.2232, 0.1593, 0.1243]], "relaxed_in": "optB86b-vdW", "starting_structure": "a calculated one from the Materials Project", "before_relaxation": {"space_group": "C2/c", "cell": {"a": 11.215, "b": 10.847, "c": 7.488, "beta": 131.01}, "sites": [["K", "4e", 0, 0.2136, 0.25], ["Yb", "4e", 0, 0.7749, 0.25], ["W", "8f", 0.1947, 0.4967, 0.7015], ["O", "8f", 0.01, 0.3902, 0.961], ["O", "8f", 0.1493, 0.1068, 0.7021], ["O", "8f", 0.1848, 0.4412, 0.4371], ["O", "8f", 0.1944, 0.1422, 0.1247]]}}, "notes_on_the_results": {"notes": ["Relaxed KYbW₂O₈: space group C2/c, 24 atoms in the primitive cell, 13.03 Å³ per atom, 7.52 g/cm³", "Neighbours: K has 12 O at 2.78 to 3.38 Å [2 more O at 3.84 Å]. Yb has 8 O (6 at 2.24 to 2.31 and 2 at 2.70 Å). W has 6 O at 1.80 to 2.26 Å [WO₆ octahedron, uneven bonds, angles 73 to 105°]. O1 has 2 W at 1.97 and 2.11 Å, 1 Yb at 2.25 Å and 1 K at 2.99 Å. O2 has 1 W at 1.80 Å, 1 Yb at 2.24 Å and 2 K at 2.89 and 3.38 Å. O3 has 2 W at 1.81 and 2.26 Å (134° apart) and 2 K at 2.78 and 2.81 Å. O4 has 1 W at 1.83 Å, 2 Yb at 2.31 and 2.70 Å and 1 K at 3.11 Å. The shortest W–W distance is 3.28 Å, Yb–W 3.55 Å, K–W 3.67 Å and K–Yb 3.76 Å.", "DFT ends in this structure both from the starting structure and from a learned potential's guess.", "Formation energy: −2.579 eV per atom, from bcc K (space group Im-3m), fcc Yb (space group Fm-3m), bcc W (space group Im-3m) and O₂ molecules.", "Magnetism: ferromagnetic, with a net moment of 1.00 μB per formula unit (μ₀M = 0.075 T). The moments within atomic spheres, whose radii are about 0.4 of each atom's shortest bond and so grow with it, are Yb 0.83, O4 0.03 μB.", "This is the lowest state found from eight collinear starts. On the structure relaxed from parallel spins, rougher runs with fewer k-points give the states these energies in meV per Yb, by the share of Yb–Yb pairs that are opposed: parallel, 0; half at 4.07 Å and none at 6.03 Å, +11.7; none at 4.07 Å and all at 6.03 Å, +14.2; all at 4.07 Å and all at 6.03 Å, +16.5. The list leaves out further states, from +26 up.", "Band gap (optB86b-vdW): none, so it is a metal. Its Fermi level lies about 0.1 eV below a gap of about 3.0 eV, with 2 holes between them for every 24 atoms. The density of states at the Fermi level, averaged over about 0.1 eV, is 0.90 per eV per atom. Its spin polarisation is 100%, in favour of the minority spin. It is a half-metal: the majority spin has a gap of 3.45 eV, with the Fermi level 0.31 eV above the gap's lower edge."]}, "run_times": {"this_calculation": ["The learned potential PET-MAD, first guess at the structure, which DFT may not use (24 atoms): 14 s on 4 vCPUs (AMD EPYC).", "VASP, optB86b-vdW single point, 14 runs: from 4.3 min (24 atoms, 16 k-points, spin-polarised, light settings) to 5.1 h (48 atoms, 24 k-points, spin-polarised, light settings) on 32 vCPUs, summing to 21 h.", "The learned potential PET-OMat, finite-difference Hessian to precondition DFT's relaxation, 6 runs: from 10 s (24 atoms) to 17 s (48 atoms) on 4 vCPUs, summing to 74 s.", "VASP, optB86b-vdW relaxation, 5 runs (24 atoms, spin-polarised): from 3.3 h (150 k-points, 5 steps) to 8.0 h (160 k-points, 4 steps) on 32 vCPUs, summing to 28 h.", "VASP, optB86b-vdW relaxation, unfinished (48 atoms, 32 k-points, spin-polarised): 5.0 h on 32 vCPUs (AMD EPYC).", "VASP, optB86b-vdW single point, unfinished (48 atoms, 80 k-points, spin-polarised): 10 h on 32 vCPUs (AMD EPYC).", "VASP, optB86b-vdW single point with band energies (24 atoms, 160 k-points, bands at 187 k-points, spin-polarised): 2.9 h on 32 vCPUs (AMD EPYC).", "Together these used 2141 vCPU-hours."]}}